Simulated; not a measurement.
{"formula": "UCo", "space_group": "I2_13", "property": "surface energy and work function", "of": {"face": "(1 1 0)", "termination": "U, with UCo at 0.31 Å beneath it as cut"}, "method": {"name": "r²SCAN on a slab", "program": "dft", "known_error": "In our r²SCAN tests, work functions were 0.2 eV too low on average and up to 0.7 (37 faces of 16 crystals), and five elements' mean surface energies within 21% of measurement; compounds' are untested."}, "notes": ["The slab has no spin, so any moment that U or Co would take up at the face is left out.", "The surface stress is rough: in our test on one face of a metal, it went from 0.8 to 1.9 N/m with the mesh and the thickness.", "The cut breaks 28.9 U–Co (2.76 to 2.85 Å), 10.8 U–U (2.73 Å) and 3.6 Co–Co (2.61 Å) bonds per nm², for the two new faces together.", "The slab is bare and stoichiometric. A learned potential (PET-OMat) chose its cut and starting positions, from which r²SCAN relaxed it. A reconstruction may have been missed, and no other thickness was tried.", "The values leave out spin–orbit coupling.", "The remaining notes are on the crystal's structure and ground state.", "DFT can miss strong correlation in the 5f bands of uranium, so the real states at the Fermi level may be quite different."], "caution": "The crystal's structure or ground state is in some doubt; see the notes after the results.", "values": {"surface_energy_J_per_m2": 2.02, "work_function_eV": 3.37, "tensile_surface_stress_averaged_over_directions_N_per_m": 2.9, "outer_atoms_move_out_from_slab_middle_A": {"U": -0.09}}, "structure": {"cell": {"a": 6.258}, "sites": [["U", "8a", 0.0349, 0.0349, 0.0349], ["Co", "8a", 0.2968, 0.2968, 0.2968]], "relaxed_in": "r²SCAN", "starting_structure": "a measured one from the Crystallography Open Database", "slab": {"atoms": 24, "thickness_A": 13.3, "surface_cell": {"a": 5.42, "b": 5.42, "gamma": 109.5}}}, "ground_state": {"method": "r²SCAN", "program": "dft", "energy_above_hull_meV_per_atom": 0, "magnetic_order": "none"}, "notes_on_the_results": {"notes": ["The remaining notes are on the crystal's structure and ground state.", "Spin–orbit coupling takes the ground state's density of states at the Fermi level from 0.84 to 1.24 per eV per atom. So large a change may come from a sharp peak, and is then unreliable."]}, "run_times": {"this_property": ["The learned potential PET-OMat, first guess at the structure, which DFT may not use (8 atoms): 8 s on 4 vCPUs (AMD EPYC).", "The learned potential PET-OMat, screening and relaxations of candidate slabs, 3 runs (at most 112 atoms): from 58 s (1 face) to 4.1 min (8 faces) on 16 vCPUs (AMD EPYC), summing to 6.3 min.", "r²SCAN relaxation in a fixed cell, 4 runs (cell with vacuum): from 2.1 min (24 atoms, 49 k-points, 7 steps) to 5.8 min (40 atoms, 35 k-points, 8 steps) on 16 vCPUs (Intel Xeon), summing to 15 min.", "r²SCAN single point, 5 runs: from 2.0 min (32 atoms, 81 k-points, cell with vacuum) to 6.5 min (40 atoms, 70 k-points, cell with vacuum) on 16 vCPUs (Intel Xeon), summing to 18 min.", "r²SCAN single point, 2 runs (8 atoms): 5.8 min (1,701 k-points) and 5.8 min (1,500 k-points) on 4 vCPUs (Intel Xeon).", "Together these used 11 vCPU-hours.", "These runs were for 4 cuts of its faces together."]}}